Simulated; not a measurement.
{"formula": "Ca3P", "space_group": "P2_1/m", "property": "electric field gradients and quadrupole couplings", "method": {"name": "r²SCAN+rVV10", "program": "dft", "known_error": "These runs use the DFT code's usual PAW data, as the ground state did."}, "notes": ["The gradients are for atoms at rest. Vzz is the tensor's principal value of largest size. A coupling is the size of eQVzz/h, for the isotope's tabulated quadrupole moment Q (Stone, IAEA, INDC(NDS)-0833, 2021). A site's number counts its element's sites in the structure's order.", "The gradients are those of the magnetic state, whose order, uneven filling of the orbitals or slight distortion can give a site a gradient or an asymmetry that the structure's symmetry forbids. Where it makes a site's atoms differ, the largest is given. An NQR line leaves out the hyperfine field of that order, which would split it."], "caution": "Some of these results are doubtful; see the notes after them.", "values": {"sites": {"Ca1": {"Vzz_1e21_V_per_m2": 2.52, "asymmetry": 0.77, "Vzz_axis": "at 88° to its shortest bond (to P)", "isotope": "43Ca", "quadrupole_coupling_size_MHz": 2.49, "highest_NQR_line_MHz": 0.499}, "Ca2": {"Vzz_1e21_V_per_m2": 2.76, "asymmetry": 0.42, "Vzz_axis": "at 87° to its shortest bond (to P)", "isotope": "43Ca", "quadrupole_coupling_size_MHz": 2.72, "highest_NQR_line_MHz": 0.573}, "Ca3": {"Vzz_1e21_V_per_m2": 1.51, "asymmetry": 0.51, "Vzz_axis": "at 90° to its shortest bond (to P)", "isotope": "43Ca", "quadrupole_coupling_size_MHz": 1.49, "highest_NQR_line_MHz": 0.31}, "P": {"Vzz_1e21_V_per_m2": -2.98, "asymmetry": 0.22}}}, "structure": {"cell": {"a": 7.142, "b": 3.879, "c": 9.905, "beta": 107.23}, "sites": [["Ca", "2e", 0.0329, 0.25, 0.3145], ["Ca", "2e", 0.5732, 0.25, 0.3468], ["Ca", "2e", 0.713, 0.25, 0.9725], ["P", "2e", 0.2841, 0.25, 0.8121]], "relaxed_in": "r²SCAN+rVV10", "starting_structure": "a calculated one from the Alexandria database"}, "ground_state": {"method": "r²SCAN+rVV10", "program": "dft", "energy_above_hull_meV_per_atom": 96, "magnetic_order": "antiferromagnetic"}, "notes_on_the_results": {"notes": ["At P, a coarser mesh of k-points may change the gradient by up to a quarter, or by 0.04 × 10²¹ V/m² where it is small.", "The remaining notes are on the crystal's structure and ground state.", "DFT often gives a metal weak moments that the real one lacks, so this one's may not be real."]}, "run_times": {"this_property": ["r²SCAN+rVV10 single point with electric field gradients (16 atoms, 360 k-points, spin-polarised): 1.9 min on 16 vCPUs (Intel Xeon).", "r²SCAN+rVV10 single point with electric field gradients on a coarser k-mesh as a check (16 atoms, 168 k-points, spin-polarised): 43 s on 16 vCPUs (Intel Xeon).", "Together these used 42 vCPU-minutes."]}}